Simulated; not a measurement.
{"material": "amorphous SiO₂/largely crystalline HfO₂ with an oxide layer of 50% Ce and 50% Te", "family": "dipole layers between amorphous silica and largely crystalline hafnia", "design": {"dopant": "Ce", "codopant": "Te", "share": 50}, "added_cations_1e14_per_cm2": {"Ce": 3.63, "Te": 3.63}, "method": "Learned potentials made this structure. NEP89 quenched the two films, and PET-MAD relaxed them, and then, with every mass set to 25 u, melted the middle of the stack at 5000 K, held it at 3200 K for 4.5 ps, cooled it to 1400 K in 9 ps and then to 100 K, and relaxed it. r²SCAN at 500 eV (PAW, Γ point, dipole correction) then relaxed it for up to 12 steps, towards 0.12 eV/Å. Atoms tagged 0 stayed where the potentials put them, and those tagged 2 moved as one body. The undoped stacks' and crystalline oxides' values were calculated beforehand in the DFT code, with the same PAW files. A threshold shift is the vacuum step of a blank, which is the same stack with a layer of HfO₂, less this stack's.", "check_against_measurements": "This method missed its check: for six elements, differences between mean shifts were 0.32 V off, where 0.25 was allowed and predicting no change gives 0.44. That supports a large change's direction, and not its size. The other quantities are unchecked. No measured shift was compared for Ce. No measured shift was compared for Te.", "limits": "There is no silicon channel, gate metal or fixed charge, and the layer was put at the interface by hand. The potentials have no explicit long-range electrostatics. PET-MAD's energies favour large dipoles more than r²SCAN's do, so it probably exaggerates differences between layers. The slab's free faces can set its gap. The melt's height is fixed by an assumed volume for each oxide, which the added thickness mostly repeats.", "note": "This is one small glass. Its step scatters from glass to glass by 0.6 to 1.2 V, depending on the layer, so only the mean of many is a prediction. A state's shares are as the DFT code divides it among the atoms, and another division would give other shares.", "zero_of_the_shifts": "The blank only adds HfO₂ to HfO₂, which should shift nothing, yet its vacuum step lies 0.26 ± 0.05 V from that of the stack with no layer, for an unknown cause. So the zero of these shifts is unsure by about that much, and those from the blank were mostly more negative than the measured ones.", "threshold_shift_of_all_cells_V": {"mean": -0.607, "standard_error": 0.07, "cells": 121, "mean_from_the_stack_with_no_layer": -0.352}, "r2SCAN": {"vacuum_step_hafnia_less_silica_eV": 0.124, "slab_gap_eV": 0.914, "highest_filled_state_shares": {"Si": 0.0, "O": 0.95, "Hf": 0.04, "Ce": 0.0, "Te": 0.0}, "lowest_empty_state_shares": {"Si": 0.0, "O": 0.04, "Hf": 0.0, "Ce": 0.95, "Te": 0.0}, "threshold_shift_V": -2.266, "largest_force_left_eV_per_angstrom": 0.075, "dopants": {"Ce": {"effective_coordination_number": 4.99, "oxygen_bond_angstrom": 2.208, "share_of_its_oxygens_on_Si": 0.33, "share_of_its_oxygens_on_Hf": 0.5}, "Te": {"effective_coordination_number": 3.37, "oxygen_bond_angstrom": 1.927, "share_of_its_oxygens_on_Si": 0.38, "share_of_its_oxygens_on_Hf": 0.31}}, "Si_O_Si_bridges": 43, "oxygens_on_one_Si": 11, "O_O_bonds": 0}, "structure_from_the_learned_potentials": {"cell_angstrom": [10.5, 10.5, 30.0], "elements": "Si Si O O O Si O Si Si O O Si O O Si O O O O O O Si O O Si Si Si Si O O O Si O O O O Si O Si O O O O O Si O O O Si O O Si O Si O O Si O O O Si O Si O O O O O Si O Si O Hf O Hf O O O O O O O O O Hf Hf Hf Hf O O O O O O O Hf Hf Hf O O O O O Hf Hf O O O O Hf O Hf O O O Hf O Hf Hf O Hf O O Hf O O O O Hf Hf Hf O Hf O O O O O Hf O Hf O O O O O O Ce Te O O O O O O O O Ce Te O Te Ce O O O O Te Ce", "tags": "110100111011100001001011010000100110001000000011011111000101111100111011111111111121212121222112112221222221222212122122121212212121112121111222111111111111111111111111", "positions_angstrom": [[0.638, 4.224, 13.487], [5.739, 7.524, 9.622], [6.332, 1.3, 5.307], [3.693, 4.362, 12.068], [5.314, 8.679, 8.514], [4.929, 1.329, 6.16], [2.508, 10.064, 11.565], [7.211, 3.786, 10.48], [0.907, 10.15, 11.456], [9.841, 3.925, 7.034], [5.576, 3.356, 10.449], [3.188, 4.241, 15.442], [1.265, 5.65, 12.724], [1.359, 10.039, 5.553], [8.41, 9.022, 7.501], [3.289, 8.158, 5.734], [5.456, 6.79, 6.53], [7.971, 2.686, 11.375], [3.045, 9.826, 7.746], [9.927, 9.384, 7.072], [4.518, 6.57, 10.051], [8.284, 3.799, 7.495], [2.777, 2.678, 10.362], [3.035, 3.113, 16.629], [10.483, 0.13, 6.198], [7.584, 6.759, 11.614], [7.74, 1.018, 6.081], [6.879, 6.454, 7.224], [4.402, 2.863, 6.24], [0.426, 1.409, 7.069], [0.562, 1.156, 10.926], [3.821, 6.833, 6.513], [3.861, 0.31, 5.47], [9.996, 5.224, 14.398], [1.983, 3.916, 14.392], [8.003, 7.577, 6.896], [0.567, 2.962, 7.46], [3.082, 6.84, 7.991], [1.146, 2.654, 10.565], [7.867, 2.301, 7.068], [8.279, 9.181, 9.093], [9.19, 0.723, 5.327], [6.716, 6.516, 8.844], [3.444, 5.372, 5.886], [4.472, 10.071, 8.52], [1.948, 3.514, 6.886], [0.276, 9.903, 12.919], [4.503, 10.483, 10.081], [2.856, 9.693, 6.116], [10.046, 2.946, 14.205], [7.248, 5.241, 11.194], [3.423, 5.808, 9.162], [8.474, 9.954, 11.576], [9.254, 3.973, 15.304], [8.104, 3.951, 9.087], [0.556, 2.949, 9.078], [3.469, 4.04, 6.836], [6.198, 8.366, 17.059], [7.447, 10.14, 6.863], [7.872, 6.832, 13.176], [4.149, 3.048, 11.197], [4.667, 9.554, 12.717], [2.66, 5.636, 11.897], [3.448, 6.996, 12.417], [3.98, 4.497, 8.341], [5.157, 0.792, 7.694], [2.274, 5.589, 10.289], [0.218, 9.157, 10.366], [4.037, 0.106, 11.614], [7.414, 4.981, 6.8], [9.081, 8.954, 10.477], [8.992, 7.38, 10.973], [7.83, 6.398, 20.564], [2.512, 7.835, 20.942], [9.493, 3.866, 19.079], [2.608, 8.086, 17.299], [5.727, 5.594, 17.284], [6.464, 7.827, 11.032], [0.763, 7.732, 19.035], [9.436, 2.625, 20.983], [9.59, 5.247, 20.648], [4.145, 4.76, 19.133], [2.438, 9.546, 24.685], [5.851, 7.832, 21.077], [2.436, 2.862, 23.159], [2.403, 3.789, 19.408], [5.936, 8.111, 23.165], [4.448, 7.019, 16.972], [4.186, 6.708, 22.679], [7.805, 2.766, 19.016], [9.438, 9.543, 24.69], [7.686, 9.23, 22.872], [2.436, 1.486, 24.632], [9.511, 7.788, 21.034], [3.578, 2.112, 18.89], [4.188, 0.197, 24.256], [2.464, 9.073, 19.289], [7.622, 1.377, 20.492], [2.437, 6.737, 24.634], [0.687, 9.23, 22.869], [0.689, 6.709, 22.678], [7.516, 1.458, 14.0], [0.686, 3.98, 22.866], [5.936, 2.863, 23.159], [7.688, 0.196, 24.258], [2.434, 4.295, 24.686], [7.685, 6.71, 22.678], [9.7, 4.104, 16.833], [4.185, 1.459, 22.675], [7.687, 5.446, 24.258], [0.689, 1.458, 22.674], [9.437, 2.862, 23.159], [6.09, 5.314, 20.603], [5.938, 4.291, 24.688], [9.425, 0.149, 20.718], [4.186, 5.446, 24.26], [7.688, 1.458, 22.675], [5.982, 9.084, 19.439], [0.687, 5.446, 24.257], [9.437, 6.733, 24.632], [0.694, 1.213, 20.533], [4.187, 3.98, 22.871], [2.42, 5.274, 20.875], [9.437, 8.112, 23.163], [0.834, 10.298, 18.918], [4.19, 9.233, 22.868], [9.437, 1.482, 24.628], [0.924, 5.175, 18.76], [2.438, 8.113, 23.162], [4.211, 1.124, 20.587], [0.688, 0.197, 24.255], [7.618, 7.855, 19.247], [4.274, 6.286, 20.605], [5.734, 2.651, 17.521], [5.936, 9.54, 24.693], [7.942, 5.27, 18.794], [9.437, 4.293, 24.686], [2.433, 2.605, 21.059], [6.175, 4.232, 18.762], [5.944, 0.033, 20.865], [0.749, 6.43, 20.593], [5.938, 1.48, 24.626], [7.687, 3.98, 22.869], [5.934, 6.732, 24.634], [4.322, 1.648, 12.076], [7.606, 3.877, 15.22], [7.535, 10.425, 18.932], [8.995, 1.306, 12.67], [3.426, 8.407, 13.712], [4.24, 10.113, 18.984], [0.677, 2.61, 19.058], [9.294, 7.624, 17.265], [2.45, 0.051, 20.802], [4.673, 4.295, 14.823], [0.794, 7.654, 15.022], [4.601, 7.707, 14.933], [8.39, 8.637, 15.052], [9.391, 9.187, 19.151], [4.262, 1.657, 17.039], [5.157, 1.684, 15.148], [7.662, 7.372, 16.279], [0.938, 6.692, 16.978], [4.41, 7.532, 18.987], [2.929, 5.667, 16.22], [0.636, 3.408, 11.943], [5.851, 2.552, 20.883], [6.151, 2.988, 14.206], [9.822, 7.756, 13.625]]}, "structure_after_r2SCAN": {"cell_angstrom": [10.5, 10.5, 30.0], "elements": "Si Si O O O Si O Si Si O O Si O O Si O O O O O O Si O O Si Si Si Si O O O Si O O O O Si O Si O O O O O Si O O O Si O O Si O Si O O Si O O O Si O Si O O O O O Si O Si O Hf O Hf O O O O O O O O O Hf Hf Hf Hf O O O O O O O Hf Hf Hf O O O O O Hf Hf O O O O Hf O Hf O O O Hf O Hf Hf O Hf O O Hf O O O O Hf Hf Hf O Hf O O O O O Hf O Hf O O O O O O Ce Te O O O O O O O O Ce Te O Te Ce O O O O Te Ce", "tags": "110100111011100001001011010000100110001000000011011111000101111100111011111111111121212121222112112221222221222212122122121212212121112121111222111111111111111111111111", "positions_angstrom": [[0.734, 4.204, 13.433], [5.75, 7.527, 9.63], [6.332, 1.3, 5.307], [3.74, 4.38, 11.988], [5.314, 8.679, 8.514], [4.929, 1.329, 6.16], [2.537, 10.046, 11.547], [7.238, 3.772, 10.488], [0.944, 10.146, 11.422], [9.841, 3.925, 7.034], [5.613, 3.329, 10.413], [3.35, 4.2, 15.321], [1.316, 5.637, 12.674], [1.359, 10.039, 5.553], [8.41, 9.022, 7.501], [3.289, 8.158, 5.734], [5.456, 6.79, 6.53], [8.019, 2.691, 11.382], [3.045, 9.826, 7.746], [9.927, 9.384, 7.072], [4.532, 6.567, 10.046], [8.284, 3.799, 7.495], [2.819, 2.668, 10.295], [3.23, 3.075, 16.504], [10.483, 0.13, 6.198], [7.607, 6.749, 11.611], [7.74, 1.018, 6.081], [6.879, 6.454, 7.224], [4.402, 2.863, 6.24], [0.426, 1.409, 7.069], [0.609, 1.149, 10.889], [3.821, 6.833, 6.513], [3.861, 0.31, 5.47], [10.096, 5.204, 14.336], [2.1, 3.897, 14.312], [8.003, 7.577, 6.896], [0.567, 2.962, 7.46], [3.082, 6.84, 7.991], [1.196, 2.646, 10.533], [7.867, 2.301, 7.068], [8.279, 9.181, 9.093], [9.19, 0.723, 5.327], [6.716, 6.516, 8.844], [3.444, 5.372, 5.886], [4.472, 10.071, 8.52], [1.948, 3.514, 6.886], [0.299, 9.922, 12.877], [4.507, 10.504, 10.064], [2.856, 9.693, 6.116], [10.153, 2.925, 14.119], [7.258, 5.238, 11.187], [3.434, 5.814, 9.157], [8.5, 9.96, 11.543], [9.354, 3.941, 15.214], [8.104, 3.951, 9.087], [0.556, 2.949, 9.078], [3.469, 4.04, 6.836], [6.431, 8.339, 16.891], [7.447, 10.14, 6.863], [7.956, 6.802, 13.158], [4.18, 3.041, 11.152], [4.725, 9.563, 12.676], [2.714, 5.661, 11.863], [3.453, 7.033, 12.394], [3.98, 4.497, 8.341], [5.157, 0.792, 7.694], [2.277, 5.616, 10.267], [0.239, 9.141, 10.351], [4.061, 0.107, 11.605], [7.414, 4.981, 6.8], [9.101, 8.946, 10.464], [9.002, 7.372, 10.939], [8.105, 6.336, 20.365], [2.805, 7.76, 20.754], [9.762, 3.782, 18.921], [2.863, 8.065, 17.07], [6.009, 5.546, 17.108], [6.48, 7.818, 11.039], [1.073, 7.685, 18.847], [9.729, 2.557, 20.768], [9.879, 5.189, 20.46], [4.422, 4.716, 18.918], [2.742, 9.462, 24.483], [6.155, 7.745, 20.863], [2.739, 2.778, 22.958], [2.684, 3.738, 19.207], [6.239, 8.026, 22.964], [4.708, 6.937, 16.828], [4.49, 6.623, 22.478], [8.076, 2.678, 18.818], [9.741, 9.458, 24.488], [7.989, 9.145, 22.671], [2.739, 1.402, 24.43], [9.801, 7.728, 20.812], [3.858, 2.051, 18.706], [4.492, 0.112, 24.055], [2.77, 9.028, 19.128], [7.918, 1.288, 20.299], [2.74, 6.652, 24.433], [0.99, 9.145, 22.668], [0.993, 6.624, 22.477], [7.651, 1.487, 13.988], [0.99, 3.895, 22.665], [6.24, 2.778, 22.958], [7.991, 0.111, 24.056], [2.738, 4.21, 24.484], [7.988, 6.625, 22.477], [9.865, 3.992, 16.712], [4.489, 1.374, 22.474], [7.99, 5.362, 24.057], [0.992, 1.373, 22.472], [9.74, 2.777, 22.958], [6.37, 5.24, 20.4], [6.241, 4.206, 24.487], [9.726, 0.094, 20.523], [4.49, 5.362, 24.059], [7.991, 1.373, 22.473], [6.274, 9.023, 19.247], [0.991, 5.361, 24.056], [9.74, 6.648, 24.431], [1.004, 1.151, 20.335], [4.49, 3.896, 22.67], [2.697, 5.202, 20.673], [9.74, 8.027, 22.962], [1.145, 10.25, 18.736], [4.493, 9.148, 22.666], [9.74, 1.397, 24.426], [1.204, 5.137, 18.541], [2.741, 8.028, 22.961], [4.518, 1.058, 20.406], [0.991, 0.112, 24.054], [7.893, 7.768, 19.006], [4.555, 6.214, 20.418], [5.962, 2.6, 17.291], [6.239, 9.456, 24.492], [8.214, 5.188, 18.615], [9.741, 4.208, 24.485], [2.734, 2.534, 20.848], [6.46, 4.139, 18.597], [6.244, -0.044, 20.688], [1.033, 6.366, 20.408], [6.241, 1.396, 24.425], [7.991, 3.896, 22.668], [6.237, 6.647, 24.433], [4.323, 1.657, 12.049], [7.713, 3.908, 15.099], [7.827, 10.352, 18.752], [9.08, 1.275, 12.648], [3.552, 8.4, 13.735], [4.544, 10.069, 18.786], [0.971, 2.562, 18.863], [9.591, 7.599, 17.074], [2.758, -0.026, 20.621], [4.82, 4.294, 14.664], [1.016, 7.622, 14.801], [4.828, 7.625, 14.779], [8.575, 8.611, 14.962], [9.687, 9.128, 18.972], [4.473, 1.612, 16.876], [5.244, 1.709, 14.949], [7.902, 7.327, 16.202], [1.205, 6.689, 16.852], [4.644, 7.491, 18.808], [3.145, 5.633, 16.086], [0.711, 3.408, 11.892], [6.134, 2.491, 20.644], [6.276, 3.013, 14.078], [9.95, 7.706, 13.548]]}, "run_times": ["melt and quench of 2 cells with the learned potential PET-MAD, 64 runs (168 atoms): 3,313 to 7,117 s each on 4 vCPUs (AMD EPYC).", "r²SCAN relaxation, 127 runs (168 atoms): 425 to 18,325 s each on 16 vCPUs (AMD EPYC, Intel Xeon).", "HSE06 single point, 4 runs (168 atoms): 764 to 3,109 s each on 16 vCPUs (AMD EPYC, Intel Xeon)."]}